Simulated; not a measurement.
{"film": "amorphous In–Sn–Zn oxide (In:Sn:Zn = 4:1:1)", "defect": "an oxygen vacancy", "series": "Oxygen vacancies in amorphous In–Sn–Zn oxide (In:Sn:Zn = 4:1:1), from site to site", "method": "Plane-wave PAW DFT in our DFT code, at the one k-point (¼, ¼, ¼) and at the film's own fixed lattice. r²SCAN found the structures, with the middle of a smooth cutoff at 330 eV in the searches and then at 540 eV. HSE06, DD-PBE0 and HISS are single points at those structures, at 510 eV. DD-PBE0 has 1/ε∞ = 0.248 of exact exchange, by the film's calculated ε∞, and HISS is a double range-separated hybrid. An even number of electrons was relaxed without spin, and then tested for a lower magnetic state in r²SCAN, but in the hybrids only at saddles with a narrow gap. \"HSE06, relaxed\" is no single point, but has each structure converged again in HSE06. At each charge DFT relaxed starting structures about the site, and for a full shell that stayed there a learned potential proposed more. The lowest form at the site was taken, which needn't be the lowest in the cell. Where hops were searched, it then settled, step by step, into any lower minimum that it reaches with its electrons kept, either over less than 0.2 eV or, if that minimum is no hop away, by a way no higher than its lowest hop. Values are for the settled form unless they say otherwise. A vacancy lies at that O site of the perfect film which is left over when all O are matched to those by the least movement, so it can move while trapped electrons stay on some of the same metals. An ionised one often settles at another site, and its main level then includes that move. Annealing, which wasn't done, would let an ionised one find lower sites and the glass close up further about it, and so raise its levels. Where no other start held two electrons, some moved metals or an O by 1 to 3 Å to make room for them, and how fast such a form arises is unknown. A formation energy has the Fermi level at the conduction edge, counts O from ½O₂ and H from ½H₂ at rest, and has Kumagai and Oba's correction for a charge's images. A level (q/q′) is the Fermi level at which those charges tie. Levels are counted from the same method's conduction edge in the perfect cell, with its atoms at rest, so a negative one is in the gap and a positive one in the band. That edge is at Γ, from a 2×2×2 mesh. Electrons that spread over more than a quarter of the atoms are the band's, and give no value. Atoms' shares and charges, lengths and harmonic wavenumbers are r²SCAN's. A free energy adds the ideal gas and three modes for each atom that comes or goes, and no other change in the film's vibrations or edges. To see whether the glass itself had relaxed, each full shell's form was undone, with any missing O put back in the best of up to 25 holes. A form one hop away wasn't, and may include such a gain. It's the end of one of the lowest few hops, and others may end lower. A metal counts as bonded to O and to H within 2.65 and 2.45 Å for In, 2.6 and 2.35 Å for Sn and 2.5 and 2.25 Å for Zn. A bond to O is broken or made if it passes that by 0.15 Å on both sides. Coordinates are in Å from the O, the vacant site, the H or the middle of two H.", "film's_making": "The film is modelled by 6 cubic and periodic cells of 150 atoms, with no surface and no hydrogen of their own. They're fully oxidised (In at +3, Sn at +4, Zn at +2), so no cation dopes them, and they have no carriers. A learned potential cooled each from a melt, at 30 K/ps from 1,900 to 700 K, at no pressure. Its cations began mixed at random, and cells so small can't show whether they would separate. r²SCAN relaxed the cells to zero pressure, though a cube keeps a shear stress, mostly of 1 to 2 GPa, and aged them: it put a vacancy (neutral, and +2) or a proton at each O, or a hydride beside each metal atom, relaxed, undid that and relaxed again, and kept forms that were over 0.04 eV lower with no O–O or metal–metal bond. A wider search can still find lower ones. A sputtered or ALD film isn't made so, and its structure may differ.", "known_errors": "A random sample of defects was repeated, across some tens of amorphous oxides of In or Sn with various other cations. At the same structures, 34 r²SCAN levels differed in VASP by 0.03 eV, and 70 formation energies by 0.05 (root mean squares; 2 and 4% of the gap). From each method's conduction edge, 136 levels lay on average 0.53 eV higher in r²SCAN than in the RPA with G₀W₀'s edge, and 0.38 higher in HSE06 (20 and 14% of G₀W₀'s gap). DD-PBE0's and HISS's differed from the RPA's by 2 and 4% of it (root mean squares), though their gaps are 19 and 23% wider. None of those was a one-electron level, or that of a hydroxyl's own search. The following tests are of the same methods in amorphous In–Ga–Zn oxides, and not in this film. At 34 sites r²SCAN's search was repeated with twice the effort and another seed. Of their 60 forms, 49 kept their energy within 0.05 eV. Seven came out lower, by up to 0.4 eV (about 30% of r²SCAN's gap), and four higher, by up to 0.75. Forms in five compositions were relaxed again in cells eight times as large, in r²SCAN at the lower cutoff and with no new search. Some bare vacancies then gave their electrons to the band, and fell by 0.4 to 1.5 eV (30% of r²SCAN's gap or more), so the small cell can hold forms that a film wouldn't. They were all three neutral ones whose filled level lay within 0.3 eV of the conduction edge, three of 13 from there to 0.7, and seven of nine at +1 within 0.6, but none of 13 deeper forms. With electrons kept at the defect, 39 levels moved by 0.05 eV (root mean square; 4% of that gap), and 81 formation energies by 0.06, but 20 others, in which more than five atoms move over 0.5 Å, by 0.18 (15%). Where the ionised vacancy barely stays at its site, how far it settles depends on the search. ", "lab_check": "Nothing that this method gives for defects in this film has been checked against measurements. Against six measured amorphous oxides with Sn or Mg, HSE06's gaps were on average 31% too narrow, and HISS's and DD-PBE0's 12 and 15% off (root mean squares). What follows is of the same method in oxides of In, Ga and Zn alone. We found no measured thermodynamic level or formation energy of this defect in an amorphous film, so those and their trends with composition are unchecked. In crystalline ZnO, each method makes the vacancy deep, with no stable +1 charge, as is observed. Its filled level's depth there was 32% (1.0 eV) less than its absorption peak's energy in HSE06, which misses our bar of 0.8 eV, and 9 to 11% less in DD-PBE0 and HISS. With no bar set, 53 neutral vacancies' filled levels in amorphous InGaZnO₄ were compared with the mean optical depths of states in two sorts of transistor, which were put down to vacancies only by comparison with DFT. On average HSE06's were 17 and 31% too shallow, DD-PBE0's 36 and 13% too deep, and HISS's within 15%. HSE06's gap of amorphous InGaZnO₄ is 21% under measured ones, and DD-PBE0's and HISS's are 8 to 9% over.", "cell": {"atoms": "In40 Sn10 Zn10 O90", "side_Å": 12.47, "film's_density_g/cm³": 6.72}, "site": "cell 6, site 71 (In3Sn), an O that was chosen at random, apart from its cell's others", "that_O_in_the_perfect_film": {"its_metals_(and_how_many_O_each_has)": "Sn at 2.15 Å (6 O), In at 2.19 Å (6 O), In at 2.25 Å (6 O), In at 2.37 Å (6 O)", "Bader_charge_e": -1.31, "electron's_potential_energy_over_the_mean_at_O_eV": -0.33, "atoms_within_3.5_Å_xyz": "O 0.00 0.00 0.00; Sn 0.74 1.42 -1.43; In -1.50 0.17 1.59; In 2.02 -0.44 0.89; In -0.72 -2.16 -0.68; O 1.29 -2.36 0.11; O 2.44 0.34 -1.27; O -0.49 0.51 -2.79; O -0.86 2.12 1.90; O -1.94 -1.91 1.23; O -0.84 2.70 -1.19; O -3.15 0.44 0.04; O 1.64 2.72 0.07; In -2.37 1.32 -1.74; O -0.20 -0.08 3.42; O -2.57 -1.77 -1.49; O 2.30 1.14 2.34"}, "cell's_gap_eV": {"r²SCAN": 1.08, "HSE06": 2.05, "DD-PBE0": 2.72, "HISS": 2.98, "HSE06, relaxed": 2.11}, "calculated_static_permittivity_in_the_correction": 15.4, "charges": [{"charge": "+2", "starting_structures": "28, of which 7 went to another place or bonding", "has_settled_at_another_O_site": {"its_metals_(and_how_many_O_each_has)": "Zn at 1.89 Å (4 O), In at 2.05 Å (5 O), In at 2.20 Å (6 O)", "Bader_charge_e": -1.28, "electron's_potential_energy_over_the_mean_at_O_eV": 0.85}, "from_the_chosen_site_Å": 4.91, "film's_change": {"furthest_move": "O by 3.00 Å", "move_over_0.5_Å": "3 O, 1 In and 1 Zn", "bonds_broken": "3 In–O and 1 Zn–O", "bonds_made": "6 In–O and 1 Sn–O"}, "atoms_within_3.5_Å_xyz": "O 0.80 2.18 0.25; Zn -2.39 -0.17 0.11; In -0.27 1.55 1.88; O 2.39 -0.47 0.43; In 1.31 -2.30 0.04; O -2.16 1.54 0.93; In 2.38 1.54 -0.91; O -0.15 -2.77 -1.33; O -2.63 0.37 -1.63; O -0.67 -0.05 3.05; O 0.18 -0.13 -3.12; O -2.43 -1.66 1.21; O 0.25 -2.66 1.79", "formation_energy_eV": {"r²SCAN": 1.7, "HSE06": 1.72, "DD-PBE0": 2.32, "HISS": 2.74, "HSE06, relaxed": 1.78}, "of_which_the_images'_correction_in_r²SCAN_eV": 0.36, "a_lower_form_one_hop_away": {"hop": "the vacancy moves", "barrier_in_r²SCAN_eV": 0.32, "formation_energy_eV": {"r²SCAN": 1.53, "HSE06": 1.59, "DD-PBE0": 2.19, "HISS": 2.7, "HSE06, relaxed": 1.64}}, "formation_energy_at_the_chosen_site,_before_it_settles_eV": {"r²SCAN": 3.4, "HSE06": 3.45, "DD-PBE0": 4.05, "HISS": 4.63, "HSE06, relaxed": 3.49}, "to_add_for_a_free_energy_eV": {"for its O, against 0.2 bar of O₂": {"100 °C": -0.38}}}, {"charge": "+1", "starting_structures": "1, of which 1 gave electrons to the conduction band", "no_form": "r²SCAN found none here, and the hybrids weren't tried."}, {"charge": "0", "starting_structures": "64, of which 53 gave electrons to the conduction band and 11 went to another place or bonding", "no_form": "r²SCAN found none here, and the hybrids weren't tried."}], "note_on_the_runs": "A run of rough relaxations has up to four, with the time of all and the steps of the longest.", "run_times": ["rough r²SCAN relaxations of a search, in our DFT code, 29 runs (149 to 150 atoms): 79 to 1,245 s each on 4 vCPUs (AMD EPYC, AMD EPYC 9755, Intel Xeon).", "relaxations with a learned potential, and not DFT (149 atoms): 7 s on one shared H100.", "r²SCAN relaxation and single point, in our DFT code, 3 runs (149 to 150 atoms): 178 to 626 s each on 8 vCPUs (AMD EPYC 9755, Intel Xeon).", "single points in HSE06, DD-PBE0, HISS, with the search for lower states, in our DFT code, 3 runs (149 to 150 atoms): 36 to 76 s each on one H100.", "HSE06 relaxation and single point, in our DFT code, 3 runs (149 to 150 atoms): 20 to 21 s each on one H100.", "the molecule O₂ in each method, in our DFT code (2 atoms): 44 s on one H200.", "r²SCAN force constants by finite differences, in our DFT code (150 atoms): 401 s on 8 vCPUs (AMD EPYC 9755).", "single points in r²SCAN, HSE06, DD-PBE0, HISS, with the search for lower states, in our DFT code (150 atoms): 2,553 s on 32 vCPUs (AMD EPYC).", "single points in HSE06, with the search for lower states, in our DFT code (150 atoms): 931 s on 32 vCPUs (AMD EPYC 9755)."]}